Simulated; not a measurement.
{"formula": "AuI7", "space_group": "P-1", "property": "spin–orbit splittings at the band edges", "method": {"name": "r²SCAN with spin–orbit coupling", "program": "dft", "known_error": "In our tests on 11 semiconductors with no atom heavier than tellurium, r²SCAN's split-off energies were typically 5% under the measured ones (in Carrier and Wei, arXiv:cond-mat/0403409), while its gaps are usually too narrow, and its spin splittings have had only one test against measurement (Sakano et al., arXiv:1205.3005)."}, "notes": ["The bands, and so the gap, were made self-consistent with spin–orbit coupling, with no atom moved.", "The crystal has an inversion, which with time reversal keeps every level twofold, so no band's spins are split.", "Coordinates of k are in the reciprocal axes of the conventional cell."], "caution": "The crystal's structure or ground state is in some doubt; see the notes after the results.", "values": {"r²SCAN_gap_without_the_coupling_eV": 0.54, "r²SCAN_gap_with_the_coupling_eV": 0.44, "valence_top_at": "zone-boundary point k = (0.5, −0.5, 0.5)", "conduction_bottom_at": "near k = (0.4, −0.06, 0.46)", "valence_spin_splitting_meV": 0, "valence_spin_splitting_coefficient_α_eV_Å": 0, "conduction_spin_splitting_meV": 0, "conduction_spin_splitting_coefficient_α_eV_Å": 0}, "structure": {"cell": {"a": 6.098, "b": 6.225, "c": 8.728, "alpha": 96.63, "beta": 90.51, "gamma": 99.84}, "sites": [["Au", "1a", 0, 0, 0], ["I", "1e", 0.5, 0.5, 0], ["I", "2i", 0.1798, 0.8705, 0.7395], ["I", "2i", 0.1846, 0.7436, 0.1694], ["I", "2i", 0.2985, 0.378, 0.4406]], "relaxed_in": "r²SCAN+rVV10", "starting_structure": "a guess, made by putting other elements into another crystal's structure, and relaxing or resizing it with learned potentials"}, "ground_state": {"method": "r²SCAN+rVV10", "program": "dft", "energy_above_hull_meV_per_atom": 16, "magnetic_order": "none"}, "notes_on_the_results": {"notes": ["Without the coupling, neither edge is a threefold level that lies clear of the other bands, so no split-off energy is given.", "The remaining notes are on the crystal's structure and ground state.", "The crystal's relaxation moved far from the starting structure.", "The crystal's relaxation began in space group P1 with 8 atoms in the primitive cell, and ended within 0.03 Å of the higher symmetry of space group P-1.", "In our tests on compounds of Rh, Ir, Pd, Pt or Au with oxygen or a halogen, so narrow a gap in r²SCAN+rVV10 was typically 45 to 65% narrower than HSE06's, which may itself be too wide."]}, "run_times": {"this_property": ["r²SCAN single point, 2 runs (8 atoms): 23 s (32 k-points) and 68 s (120 k-points) on 4 vCPUs (Intel Xeon).", "r²SCAN single point with band energies, 2 runs (8 atoms, 75 k-points): 10 s (bands at 74 k-points) and 55 s (bands at 215 k-points) on 16 vCPUs.", "r²SCAN single point with band energies (8 atoms, 75 k-points, bands at 30 k-points): 57 s on 4 vCPUs (Intel Xeon).", "r²SCAN+SOC single point with band energies (8 atoms, 60 k-points, with a search for the band edges over many further k-points): 46 s on 16 vCPUs (Intel Xeon).", "Together these used 39 vCPU-minutes."]}}